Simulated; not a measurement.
{"formula": "BaSnO3", "space_group": "Pm-3m", "property": "the elastic constants, and the bulk, shear and Young's moduli", "method": {"name": "small strains, starting from the crystal as relaxed in PBE+D3", "program": "our DFT code", "run_in": "PBE+D3", "as_run": ["Our DFT code strained the relaxed crystal, in PBE+D3."], "in_general": "The cell is strained slightly along each independent direction, its atoms are relaxed, and the elastic constants are read from the stresses, in the ground state's own method and magnetic order. The moduli are Hill's means for a dense polycrystal at 0 K. They say how a perfect crystal gives at first, and nothing of when it yields or breaks. Our DFT code, VASP or ABINIT gives the forces and stresses, and our own scripts fit the constants to them. Outside our DFT code they also relax the atoms, and they correct VASP's stress for its cutoff."}, "notes": ["Our DFT code strained the relaxed crystal, in PBE+D3."], "values": {"bulk_modulus_in_GPa": 142, "shear_modulus_in_GPa": 93, "Young's_modulus_in_GPa": 230}, "structure": {"cell": {"a": 4.149}, "sites": [["Ba", "1a", 0, 0, 0], ["Sn", "1b", 0.5, 0.5, 0.5], ["O", "3c", 0, 0.5, 0.5]], "relaxed_in": "PBE+D3", "starting_structure": "a measured one from the Crystallography Open Database"}, "notes_on_the_results": {"notes": ["Elastic constants in GPa (atoms relaxed under strains of about 1%): C₁₁ = 267, C₁₂ = 78.8, C₄₄ = 92.7.", "A polycrystal, by Hill's mean: bulk modulus 142 GPa, shear modulus 93.3 GPa, Young's modulus 230 GPa, Poisson's ratio 0.23."]}, "run_times": {"this_calculation": ["Our DFT code, PBE+D3 relaxation in a fixed cell for the elastic constants, 2 runs (5 atoms, 686 k-points, 1 step): 4 s each on 4 vCPUs (Intel Xeon)."]}}